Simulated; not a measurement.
{"formula": "CeCd3P3", "space_group": "P6_3/mmc", "property": "orbital make-up of the electronic states", "method": {"name": "r²SCAN, with Löwdin's projections of the states", "program": "our DFT code", "known_error": "In our tests on 61 crystals, our DFT code and VASP agreed within 0.05 eV on a centre and 1 point on a share nine times in ten, but another choice of orbitals often changes a share by 10 to 60% of itself, and typically moves a centre by 0.1 eV, or by 0.3 for an early metal's d and 0.7 for a metal's p."}, "notes": ["Our DFT code projects the states on free atoms' orbitals, made orthogonal by Löwdin's method, and our own script averages over energy, so counts and shares are approximate.", "A shell's centre is the mean energy of the middle 80% of its filled states, over all its element's atoms, and its marks are the means around their 10% and 90% points. Its count includes its share of the bonds, so a formally empty shell has one too.", "In our tests against measurement (in arXiv:1505.05245 and arXiv:2007.11150), r²SCAN put the d states of Zn and Cd 1.6 to 3.2 eV too high.", "The shares of the highest filled and the lowest empty state are means over any states that are degenerate with them. Those within 0.3 eV can differ, since a flatter band nearby can outweigh that state.", "The rest of the states lies in shells that aren't named, such as most elements' outer s, or in no orbital, as between the atoms. Most metals' empty p shells aren't projected on, so their neighbours' counts and shares take in part of that weight.", "The d shell of Ce is wide enough to take in part of the neighbours' states, so its weight in the filled states can be too high.", "These states are calculated without spin–orbit coupling, which would split Ce 4f.", "The remaining notes are on the crystal's structure and ground state.", "r²SCAN leaves the 4f electron of trivalent Ce at the Fermi level, which can make an insulator a metal. A partly filled 4f shell has several states in r²SCAN, and a calculation can end in one that is up to 0.1 eV per atom above the lowest.", "In our tests on intermetallic compounds and pnictides of trivalent Ce, HSE06 narrowed the gap in over a third, and widened it in most others. So the gap in r²SCAN can be too wide as well as too narrow.", "r²SCAN can choose the wrong magnetic order, or give one to a crystal that really has none."], "caution": "The crystal's structure or ground state is in some doubt; see the notes after the results.", "values": {"filled_shells": {"Ce 5d": {"electrons_per_atom": 2.0, "centre_eV": null, "lower_mark_eV": null, "upper_mark_eV": -1.8}, "Ce 4f": {"electrons_per_atom": 1.3, "centre_eV": -0.23, "lower_mark_eV": -1.8, "upper_mark_eV": 0.0}, "Cd 4d": {"electrons_per_atom": 10.0, "centre_eV": -9.03, "lower_mark_eV": -9.6, "upper_mark_eV": -8.4}, "P 3p": {"electrons_per_atom": 4.4, "centre_eV": -2.69, "lower_mark_eV": -5.4, "upper_mark_eV": -1.2}}, "shares_within_0.3_eV_of_the_valence_band_top_percent": {"Ce 4f": 94, "P 3p": 5, "Ce 5d": 1, "the rest": 1}, "shares_within_0.3_eV_of_the_conduction_band_bottom_percent": {"Ce 4f": 74, "Ce 5d": 14, "P 3p": 4, "the rest": 7}, "shares_of_the_highest_filled_state_percent": {"Ce 4f": 99}, "shares_of_the_lowest_empty_state_percent": {"Ce 5d": 66, "P 3p": 14, "Cd 4d": 1, "the rest": 19}}, "structure": {"cell": {"a": 4.296, "c": 21.093}, "sites": [["Ce", "2a", 0, 0, 0], ["Cd", "2c", "1/3", "2/3", 0.25], ["Cd", "4f", "1/3", "2/3", 0.6271], ["P", "2d", "1/3", "2/3", 0.75], ["P", "4f", "1/3", "2/3", 0.0782]], "relaxed_in": "r²SCAN", "starting_structure": "a calculated one, made by putting other elements into a structure from the Materials Project or the Crystallography Open Database and relaxing it with the learned potential PET-OMat"}, "ground_state": {"method": "r²SCAN", "program": "our DFT code", "energy_above_hull_meV_per_atom": 0, "magnetic_order": "antiferromagnetic", "kind_of_order_is_decided_in_this_method": false}, "notes_on_the_results": {"notes": ["Part of Ce 5d lies far down, among the s bands, which pull its lower mark down to −10.1 eV, and can pull its centre too, which comes out at −3.72 eV, so neither is given as a value.", "Energies are from the valence-band top, and states are counted down to −12 eV, or −17 for Ce 5d, Cd 4d and P 3p. A shell may have gaps between its marks, so its centre is a mean and needn't be a level. Weight in a distant band can pull a mark far out, and the centre too.", "The remaining notes are on the crystal's structure and ground state.", "The magnetic order is undecided, since the lowest states are too close to rank with confidence.", "The gap depends on the order: in r²SCAN and on the same k-points, another state, with a net moment of 1.0 μB per formula unit, has a gap that is 0.08 eV narrower."]}, "run_times": {"this_property": ["Our DFT code, r²SCAN single point with density of states (28 atoms, 84 k-points, 312-point k-mesh for the density of states, spin-polarised): 3.2 min on 16 vCPUs (Intel Xeon)."]}}